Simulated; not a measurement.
{"material": "Fm-3m LaMg₃(100) on P6/mmm YSi₂(10-11)", "family": "joints between two conductors", "design": {"substrate": "YSi2 P6/mmm", "film": "LaMg3", "fit": 1}, "method": "One abrupt interface between two stoichiometric slabs in vacuum, at 0 K, with the film strained to the substrate. Indices are on the axes of each space group's standard setting. Each crystal was relaxed beforehand in r²SCAN+rVV10 in VASP. The learned potential PET-MAD ranked its faces and endings, and with D3 chose the arrangement, and but for magnetic metals and some other magnets set the film's thinning and inner displacements and each slab's far face, which DFT holds as they are. r²SCAN+rVV10 in our DFT code (PAW, 480 eV, dipole correction) relaxed up to 6 Å on each side of the interface, and the same atoms of each slab alone, for up to three pairs of endings. The values are those of the pair with the highest work of separation less the cost of its two cuts, which is the potential's less what the bare slabs gain in DFT.", "check_against_measurements": {"summary": "The works were compared with published values for 30 pairs. The 6 pairs of solid elements, whose values rest on estimated surface energies, were 0.27 J/m² off (root mean square), but the 24 of a metal on a carbide, nitride or boride, mostly measured as liquid drops and then raised by 28% (the median by which the solid metals' calculated surface energies exceed their liquids' measured surface tensions), were 1.3 J/m² too high on average, and their differences hardly beat predicting none (1.15 against 1.26 J/m²). The work functions of 41 faces, nearly all of elements, were 0.31 eV off, and 0.11 eV too low on average. Works between other compounds, and the distance, are unchecked. About a fifth of the library was added after this comparison: most of its magnets, ordered alloys and semimetals, every crystal of over 24 atoms, and those with Pr, Nd or a noble gas.", "properties": {"work of separation": {"bar": "missed, with an error in a change of 1.18 J/m², against a bar of 0.45 and 1.44 for predicting no change", "least_change_taken_as_resolved": "1.45 J/m²"}, "contact potential": {"bar": "missed, with an error in a change of 0.41 eV, against a bar of 0.30 and 0.82 for predicting no change", "least_change_taken_as_resolved": "0.45 eV"}}}, "warnings": ["Nothing tests how far the two crystals would react in time, or whether this interface could be grown. Other faces, endings or oxygen contents can give very different values."], "caution": "Some of these results are doubtful; see the notes after them.", "substrate": {"formula": "YSi2", "space_group": "P6/mmm", "lattice_lengths_A": [4.067, 4.067, 3.975], "face": "(10-11)", "cells_in_the_ending": 1, "outer_planes_before_relaxing": "Si, Y at 0.4 Å, Si at 0.9 Å, Si at 2.6 Å", "on_the_relaxed_bare_face": "each element's outermost atom lies at a depth of 0.0 Å for Si and 0.7 Å for Y", "bare_work_function_eV": 4.11}, "film": {"formula": "LaMg3", "space_group": "Fm-3m", "lattice_lengths_A": [7.47, 7.47, 7.47], "face": "(100)", "cells_in_the_ending": 1, "outer_planes_before_relaxing": "LaMg, Mg₂ at 1.9 Å", "on_the_relaxed_bare_face": "each element's outermost atom lies at a depth of 0.0 Å for La and 0.2 Å for Mg", "note": "The lattice lengths are the unstrained crystal's, and the bare levels the strained film's.", "bare_work_function_eV": 3.2}, "fit": "4 cells of LaMg₃(100) on 5 of YSi₂(10-11), with [01-1] along [10-1-2], in 108.0 Å² and 139 atoms; the film is strained by +0.5% and −3.8% in the plane and +2.0% along its normal", "values": {"work_of_separation_J_per_m2": 1.97, "shortest_distance_across_A": 2.7, "contact_potential_eV": -0.91}, "standard_errors": {}, "definitions": {"work_of_separation_J_per_m2": "The energy to part the interface into two relaxed slabs, with the film still strained.", "shortest_distance_across_A": "The shortest distance between an atom of the substrate and one of the film.", "contact_potential_eV": "The film's work function less the substrate's, on the bare faces that join."}, "search": ["the learned potential PET-MAD, with D3's dispersion, relaxed 32 placings of 2 pairs of endings, and has a work of separation of 2.16 J/m² for this one", "YSi₂ ends, before relaxing and in one cell of its face, in Si, Y at 0.4 Å, Si at 0.9 Å, Si at 2.6 Å", "LaMg₃ ends, before relaxing and in one cell of its face, in LaMg, Mg₂ at 1.9 Å"], "other_endings": ["in the same DFT with LaMg₃ ending in Mg₂, LaMg at 1.9 Å, which ranks 0.47 J/m² behind: contact potential −0.76 eV and work of separation 1.49 J/m², with a bare work function of 3.35 eV for LaMg₃ and Mg–Si nearest across (its joined cell's furthest atom, of Mg, moved 1.69 Å; less sure, for a rearranged joined cell and the start of a reaction or of mixing)"], "bonding": "shortest distance across 2.70 Å (Mg–Si, the film's atom first); contacts within 1.17 times their covalent radii and 0.7 Å of both atoms' shortest: Mg–Si 5.6 per nm² at 2.70–2.86 Å, La–Si 13.0 per nm² at 2.91–3.42 Å, Mg–Y 0.9 per nm² at 3.43 Å, La–Y 1.9 per nm² at 3.65–3.70 Å", "structure": {"cell_A": [[0.0, 10.622, 0.0], [-10.167, 5.311, 0.0], [0.0, 0.0, 40.32]], "symbols": "Si Y Si Si Y Si Si Y Si Si Y Si Si Y Si Si Y Si Si Y Si Si Y Si Si Y Si Si Y Si Si Y Si Si Y Si Si Y Si Si Y Si Si Y Si Si Y Si Si Y Si Si Y Si Si Y Si Si Y Si Si Y Si Si Y Si Si Y Si Si Y Si Si Y Si Mg Mg La Mg Mg Mg La Mg Mg Mg La Mg Mg Mg La Mg Mg Mg La Mg Mg Mg La Mg Mg Mg La Mg Mg Mg La Mg Mg Mg La Mg Mg Mg La Mg Mg Mg La Mg Mg Mg La Mg Mg Mg La Mg Mg Mg La Mg Mg Mg La Mg Mg Mg La Mg", "substrate_atoms": 75, "positions_from_the_learned_potential_A": [[-6.1, 3.54, 6.52], [-4.07, 12.01, 7.23], [-4.06, 4.45, 7.34], [-6.1, 11.12, 9.3], [-6.1, 3.59, 9.71], [-4.06, 11.94, 10.15], [-4.07, 2.91, 11.88], [-6.1, 11.26, 12.32], [-6.1, 3.68, 12.76], [-6.01, 5.21, 14.5], [-4.05, 2.88, 14.87], [-6.09, 12.23, 16.53], [-7.87, 13.22, 17.84], [-8.27, 10.31, 17.52], [-4.35, 2.69, 17.97], [-4.07, 8.85, 6.52], [-2.04, 6.7, 7.23], [-2.03, 9.76, 7.34], [-4.07, 5.81, 9.3], [-4.06, 8.9, 9.71], [-2.03, 6.63, 10.15], [-2.03, 8.22, 11.88], [-4.07, 5.95, 12.32], [-4.07, 9.0, 12.76], [-4.4, 10.56, 14.59], [-2.01, 8.17, 14.9], [-3.82, 5.84, 15.24], [-3.96, 7.3, 17.11], [-6.08, 5.07, 17.36], [-1.88, 8.37, 18.11], [-2.03, 3.54, 6.52], [-0.01, 1.39, 7.23], [-10.16, 9.76, 7.34], [-2.03, 11.12, 9.3], [-2.03, 3.59, 9.71], [-10.16, 6.63, 10.15], [-0.0, 2.91, 11.88], [-2.03, 11.26, 12.32], [-2.03, 3.68, 12.76], [-0.1, 5.81, 15.26], [-0.01, 2.85, 14.93], [-2.16, 11.14, 15.28], [-2.16, 2.04, 17.08], [-4.06, 10.29, 17.43], [-0.15, 2.73, 18.18], [-10.17, 14.16, 6.52], [-8.14, 12.01, 7.23], [-8.13, 4.45, 7.34], [-10.17, 11.12, 9.3], [-10.16, 14.21, 9.71], [-8.13, 11.94, 10.15], [-8.13, 13.53, 11.88], [0.0, 5.95, 12.32], [-10.17, 14.31, 12.76], [-0.03, 10.53, 14.48], [-8.15, 13.5, 14.86], [-10.1, 12.68, 17.04], [-0.6, 6.64, 19.35], [-2.05, 4.95, 17.39], [-8.03, 4.21, 19.48], [-8.13, 8.85, 6.52], [-6.11, 6.7, 7.23], [-6.1, 9.76, 7.34], [-8.13, 5.81, 9.3], [-8.13, 8.9, 9.71], [-6.1, 6.63, 10.15], [-6.1, 8.22, 11.88], [-8.13, 5.95, 12.32], [-8.13, 9.0, 12.76], [-7.93, 10.54, 14.61], [-6.06, 8.15, 14.95], [-8.1, 5.92, 15.31], [-8.13, 7.42, 17.12], [-10.06, 15.7, 17.37], [-5.98, 8.13, 18.14], [-5.53, 6.76, 33.73], [-2.99, 9.42, 33.8], [-5.53, 9.42, 31.75], [-2.99, 6.76, 31.76], [-2.99, 9.42, 29.81], [-5.53, 6.77, 29.92], [-2.99, 6.77, 28.01], [-5.53, 9.42, 28.01], [-5.53, 6.77, 26.06], [-2.99, 9.42, 26.15], [-5.52, 9.47, 24.2], [-3.07, 6.78, 24.24], [-2.97, 9.53, 22.26], [-5.73, 6.75, 22.5], [-3.54, 6.96, 20.15], [-5.6, 9.58, 20.57], [-5.53, 12.07, 33.73], [-2.99, 4.11, 33.8], [-5.53, 4.11, 31.75], [-2.99, 12.07, 31.76], [-2.99, 4.11, 29.81], [-5.53, 12.08, 29.92], [-2.99, 12.08, 28.01], [-5.53, 4.11, 28.01], [-5.53, 12.08, 26.06], [-2.99, 4.11, 26.15], [-5.53, 4.06, 24.23], [-2.92, 12.09, 24.27], [-2.99, 4.19, 22.24], [-5.23, 12.1, 22.35], [-2.56, 1.57, 20.11], [-5.47, 3.96, 20.53], [-0.45, 6.76, 33.73], [-8.08, 14.73, 33.8], [-0.45, 9.42, 31.75], [-8.07, 12.07, 31.76], [-8.07, 14.73, 29.81], [-0.45, 6.77, 29.92], [-8.08, 12.08, 28.01], [-0.45, 9.42, 28.01], [-0.45, 6.77, 26.06], [-8.08, 14.73, 26.15], [-0.44, 9.36, 24.22], [-8.07, 12.08, 24.22], [-8.06, 4.35, 22.27], [-0.76, 6.77, 22.27], [-8.06, 12.08, 20.75], [-0.42, 9.29, 20.54], [-0.45, 1.45, 33.73], [-8.08, 9.42, 33.8], [-0.45, 4.11, 31.75], [-8.07, 6.76, 31.76], [-8.07, 9.42, 29.81], [-0.45, 1.46, 29.92], [-8.08, 6.77, 28.01], [-0.45, 4.11, 28.01], [-0.45, 1.46, 26.06], [-8.08, 9.42, 26.15], [-0.47, 4.17, 24.22], [-8.09, 6.77, 24.36], [-8.09, 9.33, 22.41], [-0.33, 1.44, 22.48], [-8.11, 7.06, 20.13], [-0.41, 4.2, 20.53]], "relaxed_positions_A": [[-6.1, 3.54, 6.52], [-4.07, 12.01, 7.23], [-4.06, 4.45, 7.34], [-6.1, 11.12, 9.3], [-6.1, 3.59, 9.71], [-4.06, 11.94, 10.15], [-4.07, 2.91, 11.88], [-6.1, 11.26, 12.32], [-6.1, 3.68, 12.76], [-6.01, 5.21, 14.51], [-4.03, 2.86, 14.85], [-6.04, 12.32, 16.63], [-7.88, 13.18, 17.88], [-8.25, 10.3, 17.51], [-4.3, 2.72, 17.99], [-4.07, 8.85, 6.52], [-2.04, 6.7, 7.23], [-2.03, 9.76, 7.34], [-4.07, 5.81, 9.3], [-4.06, 8.9, 9.71], [-2.03, 6.63, 10.15], [-2.03, 8.22, 11.88], [-4.07, 5.95, 12.32], [-4.07, 9.0, 12.76], [-4.39, 10.51, 14.59], [-2.01, 8.17, 14.9], [-3.83, 5.83, 15.24], [-3.98, 7.27, 17.14], [-6.06, 5.05, 17.36], [-1.89, 8.3, 18.04], [-2.03, 3.54, 6.52], [-0.01, 1.39, 7.23], [-10.16, 9.76, 7.34], [-2.03, 11.12, 9.3], [-2.03, 3.59, 9.71], [-10.16, 6.63, 10.15], [0.0, 2.91, 11.88], [-2.03, 11.26, 12.32], [-2.03, 3.68, 12.76], [-0.11, 5.78, 15.25], [0.02, 2.81, 14.94], [-2.14, 11.12, 15.28], [-2.12, 2.02, 17.11], [-4.04, 10.28, 17.43], [-0.1, 2.74, 18.2], [-10.17, 14.16, 6.52], [-8.14, 12.01, 7.23], [-8.13, 4.45, 7.34], [-10.17, 11.12, 9.3], [-10.16, 14.21, 9.71], [-8.13, 11.94, 10.15], [-8.13, 13.53, 11.88], [0.0, 5.95, 12.32], [-10.17, 14.31, 12.76], [-0.01, 10.5, 14.51], [-8.13, 13.5, 14.85], [-10.09, 12.66, 17.0], [-0.54, 6.62, 19.3], [-2.01, 4.95, 17.36], [-7.99, 4.23, 19.48], [-8.13, 8.85, 6.52], [-6.11, 6.7, 7.23], [-6.1, 9.76, 7.34], [-8.13, 5.81, 9.3], [-8.13, 8.9, 9.71], [-6.1, 6.63, 10.15], [-6.1, 8.22, 11.88], [-8.13, 5.95, 12.32], [-8.13, 9.0, 12.76], [-7.98, 10.51, 14.6], [-6.07, 8.12, 14.96], [-8.1, 5.9, 15.35], [-8.11, 7.4, 17.15], [-10.07, 15.72, 17.38], [-6.0, 8.15, 18.18], [-5.53, 6.8, 33.84], [-3.0, 9.45, 33.91], [-5.54, 9.46, 31.86], [-2.99, 6.8, 31.87], [-2.99, 9.46, 29.92], [-5.53, 6.8, 30.03], [-3.0, 6.8, 28.12], [-5.54, 9.46, 28.12], [-5.54, 6.8, 26.17], [-3.0, 9.46, 26.26], [-5.53, 9.47, 24.28], [-3.04, 6.81, 24.32], [-3.01, 9.51, 22.28], [-5.69, 6.79, 22.53], [-3.48, 6.94, 20.17], [-5.61, 9.59, 20.59], [-5.53, 12.11, 33.84], [-3.0, 4.14, 33.91], [-5.54, 4.15, 31.86], [-2.99, 12.11, 31.87], [-2.99, 4.15, 29.92], [-5.53, 12.11, 30.03], [-3.0, 12.11, 28.12], [-5.54, 4.15, 28.12], [-5.54, 12.11, 26.17], [-3.0, 4.15, 26.26], [-5.52, 4.12, 24.29], [-2.94, 12.12, 24.35], [-2.98, 4.23, 22.29], [-5.27, 12.12, 22.43], [-2.6, 1.59, 20.17], [-5.5, 4.02, 20.6], [-0.45, 6.8, 33.84], [-8.08, 14.76, 33.91], [-0.45, 9.46, 31.86], [-8.08, 12.11, 31.87], [-8.07, 14.77, 29.92], [-0.45, 6.8, 30.03], [-8.08, 12.11, 28.12], [-0.45, 9.46, 28.12], [-0.45, 6.8, 26.17], [-8.08, 14.77, 26.26], [-0.47, 9.42, 24.26], [-8.07, 12.13, 24.28], [-8.06, 4.31, 22.34], [-0.69, 6.8, 22.33], [-8.0, 12.11, 20.72], [-0.41, 9.29, 20.58], [-0.45, 1.49, 33.84], [-8.08, 9.45, 33.91], [-0.45, 4.15, 31.86], [-8.08, 6.8, 31.87], [-8.07, 9.46, 29.92], [-0.45, 1.49, 30.03], [-8.08, 6.8, 28.12], [-0.45, 4.15, 28.12], [-0.45, 1.49, 26.17], [-8.08, 9.46, 26.26], [-0.46, 4.18, 24.26], [-8.09, 6.8, 24.41], [-8.08, 9.4, 22.45], [-0.34, 1.47, 22.5], [-8.1, 7.04, 20.17], [-0.4, 4.23, 20.54]], "largest_force_eV_per_A": 0.06}, "notes_on_the_results": {"warnings": ["The joined cell has rearranged, moving an atom of Si in YSi₂ by 2.4 Å, and another search could end elsewhere.", "The crystals have begun to react or mix, and the values include that. These atoms have lost at least half of their shortest bonds to their own crystal, and are bonded to the other: 1 Si of YSi₂ (from Si to Mg)."]}, "run_times": ["structure search with the learned potential PET-MAD and D3 (139 atoms): 255 s on 16 vCPUs (AMD EPYC).", "r²SCAN+rVV10 relaxation of a slab in our DFT code, 5 runs (64 to 139 atoms): 53 to 292 s each on 16 vCPUs (AMD EPYC, Intel Xeon).", "r²SCAN+rVV10 single point of a slab in our DFT code, 5 runs (64 to 139 atoms): 32 to 314 s each on 16 vCPUs (AMD EPYC)."]}